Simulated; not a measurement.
{"formula": "Sn5As4P", "space_group": "I4/mmm", "property": "Bader charges", "method": {"name": "r²SCAN, with Bader's analysis of the density", "program": "our DFT code", "known_error": "In our tests on over 100 crystals, our DFT code's and VASP's mean charges of an element differed by 0.01 e in the median, and by about 0.3 e at most, in perchlorates, where our DFT code's match a calculation with all the electrons."}, "notes": ["Sites are numbered by element in the order of the structure's list, and are given only where an element's atoms differ by 0.05 e or more.", "A Bader charge is not an oxidation state: in a salt it's usually smaller, and in an alloy it also counts how the atoms share the space.", "Our own script averages the atoms' charges, and gives any maximum of the density on a bond between two like atoms of a non-metal or metalloid to those atoms.", "Electrons between the atoms, as in an electride, count as an atom's unless the density has a maximum there.", "The values leave out spin–orbit coupling."], "structure": {"cell": {"a": 4.042, "c": 28.532}, "sites": [["Sn", "2a", 0, 0, 0], ["Sn", "4e", 0, 0, 0.2005], ["Sn", "4e", 0, 0, 0.403], ["As", "4e", 0, 0, 0.0994], ["As", "4e", 0, 0, 0.3006], ["P", "2b", 0, 0, 0.5]], "relaxed_in": "r²SCAN", "starting_structure": "a calculated one from the Alexandria database"}, "values": {"mean_charges_e": {"Sn": 0.78, "As": -0.74, "P": -0.92}, "charges_of_unlike_sites_e": {"Sn1": 0.84, "Sn2": 0.75, "Sn3": 0.78}, "mean_basin_volumes_Å3": {"Sn": 21.4, "As": 25.4, "P": 24.5}}, "ground_state": {"method": "r²SCAN", "program": "our DFT code", "energy_above_hull_meV_per_atom": 37, "magnetic_order": "none"}, "run_times": {"this_property": ["Our DFT code, r²SCAN single point with Bader charges (10 atoms, 400 k-points): 24 s on 4 vCPUs (AMD EPYC)."]}}